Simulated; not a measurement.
{"formula": "VW3P8", "space_group": "Cm", "property": "magnetic moments under pressure", "method": {"name": "r²SCAN, from cells of slightly less and more volume with the shape and atoms relaxed, at 0 K", "program": "dft", "known_error": "In our tests of r²SCAN on three strongly magnetic metals, the net moment's fall with pressure was within 12% of the measured one in two of them, but three times too small in YFe₂, and in 29 crystals whose d ln m/d ln V was 1 or more, another meta-GGA found no magnetic order in half, and typically differed by a factor of two in the rest."}, "notes": ["The values leave out spin–orbit coupling."], "caution": "The crystal's structure or ground state is in some doubt; see the notes after the results.", "structure": {"cell": {"a": 8.482, "b": 3.175, "c": 12.96, "beta": 95.67}, "sites": [["V", "2a", 0, 0, 0], ["W", "2a", 0.1169, 0, 0.8001], ["W", "2a", 0.5042, 0, 0.503], ["W", "2a", 0.6112, 0, 0.2938], ["P", "2a", 0.1778, 0, 0.1572], ["P", "2a", 0.2082, 0, 0.4481], ["P", "2a", 0.4108, 0, 0.8555], ["P", "2a", 0.4317, 0, 0.1305], ["P", "2a", 0.6852, 0, 0.6644], ["P", "2a", 0.7066, 0, 0.9502], ["P", "2a", 0.9074, 0, 0.3464], ["P", "2a", 0.9363, 0, 0.6377]], "relaxed_in": "r²SCAN", "starting_structure": "a guess, made by putting other elements into another crystal's structure, and relaxing or resizing it with learned potentials"}, "values": {"log_moment_slope_with_log_volume": 5.11, "hydrostatic_bulk_modulus_GPa": 183}, "ground_state": {"method": "r²SCAN", "program": "dft", "energy_above_hull_meV_per_atom": 22, "magnetic_order": "ferromagnetic", "kind_of_order_is_decided_in_this_method": false}, "notes_on_the_results": {"notes": ["With 2% less and more volume (steps of 0.02 in ln V), and the shape and atoms relaxed, in the same magnetic order, the pressure changes by +3.83 and −3.51 GPa, which is a bulk modulus of 183 GPa. Each 1% of volume changes a by 0.30%, b by 0.42% and c by 0.28%, and the angles too.", "The integral of the spin density's size, which is 0.07 μB per atom, changes by −10.72% when squeezed and by +9.73% when stretched, so d ln m/d ln V is 5.11. The net moment changes by −0.046 and +0.034 μB per formula unit.", "The remaining notes are on the crystal's structure and ground state.", "The magnetic order is undecided, since the lowest states are too close to rank with confidence. DFT often gives a metal weak moments that the real one lacks, so this one's may not be real."]}, "run_times": {"this_property": ["r²SCAN relaxation in a fixed cell, 9 runs (12 atoms, 576 k-points, spin-polarised): from 58 s (6 steps) to 2.5 min (5 steps) on 16 vCPUs, summing to 15 min."]}}